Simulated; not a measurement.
{"formula": "K2CaV2O7", "space_group": "P-1", "property": "Seebeck coefficient against doping and temperature", "of": {"carriers": "holes"}, "method": {"name": "Boltzmann equation at a constant relaxation time, on HSE06's bands with spin–orbit coupling, as our own script fitted them to its levels and r²SCAN's", "program": "The DFT code and BoltzTraP2 26.3.1", "known_error": "In our only tests with gaps over 1 eV in r²SCAN, on three oxides and TiCoSb, whose gaps reach 2.2 eV, it fell short of all 14 measured coefficients, typically by a third. Our checks add no k-points between the lines that a note describes, so a value can occasionally be off by several times what they show, above all where many bands cross near an edge, as in a supercell."}, "notes": ["Each mass is that of one parabolic band with as many holes and the same conductivity or Seebeck coefficient.", "While one sign of carrier conducts, the coefficient depends on how the relaxation time changes with energy, and not on its length. The second set of values has scattering in proportion to the density of states, which in doped crystals missed measurements by more, nearly always falling short, and sometimes had the wrong sign.", "Doping only moves the Fermi level in the static crystal's bands, which is crude at 10²¹ per cm³. Phonon drag and polarons are left out, and whether the crystal can be so doped or so heated isn't calculated.", "The remaining notes are on the crystal's structure and ground state.", "In a chromate or an alkali metal's vanadate, the gap in r²SCAN can be too wide, as four were by 15 to 23% in our tests."], "caution": "Some of these results are doubtful; see the notes after them.", "values": {"net_doping_per_cm3": [1e+18, 1e+19, 1e+20, 1e+21], "seebeck_coefficient_microvolt_per_K": {"300 K": [715, 516, 318, 119], "600 K": [765, 566, 368, 168], "900 K": [797, 599, 400, 201]}, "seebeck_coefficient_with_scattering_by_density_of_states_microvolt_per_K": {"300 K": [705, 506, 308, 106], "600 K": [747, 548, 350, 147], "900 K": [777, 578, 380, 179]}, "seebeck_coefficient_by_axis_microvolt_per_K": {"best conducting": {"300 K": [718, 520, 321, 122], "600 K": [763, 565, 366, 165], "900 K": [790, 592, 393, 192]}, "second": {"300 K": [689, 490, 291, 98], "600 K": [771, 573, 375, 187], "900 K": [829, 630, 433, 241]}, "third": {"300 K": [705, 507, 309, null], "600 K": [803, 605, 408, 223], "900 K": [886, 688, 490, 301]}}, "conductivity_over_relaxation_time_1e18_per_ohm_m_s": {"300 K": [0.0034, 0.034, 0.33, 2.9], "600 K": [0.0023, 0.023, 0.22, 2.0], "900 K": [0.0016, 0.016, 0.15, 1.4]}, "conductivity_over_relaxation_time_by_axis_1e18_per_ohm_m_s": {"best conducting": {"300 K": [0.0088, 0.087, 0.87, 7.7], "600 K": [0.0059, 0.059, 0.59, 5.2], "900 K": [0.004, 0.04, 0.4, 3.5]}, "second": {"300 K": [0.0012, 0.012, 0.12, 0.84], "600 K": [0.00073, 0.0073, 0.072, 0.62], "900 K": [0.00055, 0.0055, 0.054, 0.5]}, "third": {"300 K": [0.00019, 0.0019, 0.018, null], "600 K": [0.00013, 0.0013, 0.013, 0.12], "900 K": [0.00012, 0.0012, 0.012, 0.12]}}, "fermi_level_below_the_valence_band_top_eV": {"300 K": [-0.17, -0.11, -0.05, 0.03], "600 K": [-0.38, -0.26, -0.14, -0.01], "900 K": [-0.61, -0.43, -0.25, -0.06]}, "conductivity_mass_in_electron_masses": {"300 K": [8.3, 8.3, 8.4, 9.7], "600 K": [12, 12, 13, 14], "900 K": [18, 18, 18, 20]}, "seebeck_mass_in_electron_masses": {"300 K": [5.5, 5.5, 5.4, 4.5], "600 K": [4.1, 4.1, 4.0, 3.6], "900 K": [3.5, 3.5, 3.5, 3.2]}, "highest_power_factor_over_relaxation_time_1e10_W_per_m_K2_s": {"300 K": 5.0, "600 K": 5.7, "900 K": 5.6}, "doping_at_that_power_factor_per_cm3": {"300 K": 5e+20, "600 K": 7e+20, "900 K": 1e+21}, "seebeck_coefficient_at_that_power_factor_microvolt_per_K": {"300 K": 185, "600 K": 195, "900 K": 201}, "gap_of_these_bands_eV": 5.04}, "structure": {"cell": {"a": 5.799, "b": 7.148, "c": 10.433, "alpha": 99.64, "beta": 105.84, "gamma": 106.34}, "sites": [["K", "2i", 0.0775, 0.2225, 0.448], ["K", "2i", 0.3701, 0.109, 0.2112], ["Ca", "2i", 0.2792, 0.2718, 0.858], ["V", "2i", 0.1253, 0.7172, 0.8966], ["V", "2i", 0.2985, 0.7003, 0.3602], ["O", "2i", 0.0248, 0.7535, 0.0309], ["O", "2i", 0.0984, 0.8343, 0.3336], ["O", "2i", 0.1356, 0.442, 0.2535], ["O", "2i", 0.2211, 0.9373, 0.8557], ["O", "2i", 0.3724, 0.6859, 0.5232], ["O", "2i", 0.3732, 0.6266, 0.9287], ["O", "2i", 0.4379, 0.1969, 0.679]], "relaxed_in": "r²SCAN", "starting_structure": "a calculated one from the Materials Cloud three-dimensional crystals database, as copied in the data set Massive Atomic Diversity"}, "ground_state": {"method": "r²SCAN", "program": "dft", "energy_above_hull_meV_per_atom": 0, "magnetic_order": "none"}, "notes_on_the_results": {"notes": ["The holes are so heavy that they may hop rather than move in bands, which the calculation assumes.", "The bands are r²SCAN's, corrected by a fit to HSE06's own levels at 37 k-points. Near the edges the fit misses a point that is left out of it by about 3 meV, on average.", "The bands have a gap of 5.04 eV, against a gap of 3.80 eV in r²SCAN with spin–orbit coupling.", "Within 0.3 eV of their top, the valence bands have maxima at the zone-boundary point k = (0, 0.5, −0.5) (one valley), at Γ (one valley, 0.08 eV lower) and at a point near k = (0.26, 0.03, −0.27) (2 valleys, 0.22 eV lower). Here k is in the reciprocal axes of the conventional cell. Valleys with a barrier of under 15 meV between them count as one. Where two bands cross, the interpolation can make the crossing look like a valley.", "The sums count the calculated bands' states within 1.2 eV of the band edges, with BoltzTraP2's limit on the Fermi function's argument (fd._FD_XMAX) set to 60. For the second set, our script finds the mean squared velocity at each energy in bins of 0.005 meV, on up to eight randomly shifted k-meshes.", "BoltzTraP2 interpolated the bands from 242 k-points that symmetry leaves distinct, and misses further points near the edges by about 1 meV. The crystal's lattice planes lie up to 9.7 Å apart, so each k-point near a band edge was put on a line of 12 across the zone, at right angles to those planes. As a check, the sums were repeated with lines of half as many, and with a Fourier series that is smoother from one line to the next, each time with other random shifts. That changes the given tables of Seebeck coefficients and conductivities by 3% or less, with a coefficient's size taken as at least 86 μV/K and at most 500. The values along an axis are null wherever it conducts under 2% as well as the best, since the fit's errors of a few meV can exceed the bands' own dispersion along it.", "The values without an axis are for grains of all orientations side by side. In so low a symmetry the axes are the conductivity's principal ones, which are found anew at each doping and temperature. It can conduct under 5% as well along the third as it does at best, so the coefficient there is of little use.", "The highest power factor is sought among the dopings of 10¹⁷ to 10²¹ per cm³ that give the coefficient the carriers' own sign, and leave the Fermi level within 0.5 eV of the gap. At 900 K it is still rising at one of those limits."]}, "run_times": {"this_property": ["r²SCAN+SOC single point with band energies, 4 runs (24 atoms, 24 k-points): from 15 s (bands at 7 k-points) to 44 s (bands at 61 k-points) on 16 vCPUs (AMD EPYC), summing to 1.9 min.", "Gaussian-process model of a hybrid's correction to the bands, 3 runs: 1 to 2 s each on 4 vCPUs (AMD EPYC), summing to 5 s.", "HSE06+SOC single point with band energies, 4 runs (24 atoms, 12 k-points, light settings): from 53 s to 2.0 min (both of those: bands at 6 k-points) on 32 vCPUs, summing to 5.7 min.", "r²SCAN+SOC single point with band energies, 3 runs (24 atoms, 24 k-points): from 65 s (bands at 62 k-points) to 3.7 min (bands at 63 k-points) on 16 vCPUs (Intel Xeon), summing to 7.1 min.", "BoltzTraP2, band interpolation and Boltzmann transport, 3 runs (24 atoms, 23 bands): from 18 s (122 irreducible k-points) to 25 s (242 irreducible k-points) on 4 vCPUs (AMD EPYC), summing to 67 s.", "BoltzTraP2, band interpolation and search for valleys (24 atoms, 23 bands, 61 irreducible k-points): 3 s on 4 vCPUs (AMD EPYC).", "Together these used 5.5 vCPU-hours."]}}